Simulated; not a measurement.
{"material": "LaCu₂ on ZnSe(110)", "family": "metallic compounds on III–V and II–VI semiconductors", "design": {"semiconductor": "ZnSe", "face": "(110)", "contact": "LaCu2"}, "name": "LaCu₂ on ZnSe(110)", "semiconductor": "ZnSe", "semiconductor_face": "(110)", "contact": "LaCu2", "contact_structure": "relaxed from COD 1524225", "contact_space_group": "P6/mmm", "spin": "none, so any magnetic order is left out", "terminating_element": null, "segregated_element": null, "method": "Periodic cells of alternating semiconductor and contact, each with two interfaces and its own orientation of the contact, which takes the strain. The learned potential PET-MAD chose each cell's endings and arrangement. Our DFT code then relaxed all but the semiconductor's middle in r²SCAN (PAW, 480 eV). A barrier joins r²SCAN's Fermi level to the bulk's HSE06 band edges through the electrostatic potential in that middle, with spin–orbit coupling in the valence edge. It and the interface energy are means of the cell's two interfaces. The interface energy is against the bulk semiconductor and the strained contact, whose strain energy is the learned potential's, at the chemical potentials given, and against the pure element for any added atoms. A relaxation has settled once its forces are under 0.12 eV/Å and the next step promises under 0.03 eV, or once they are under 0.35 eV/Å and two steps have gained under 0.03 eV.", "check_against_measurements": {"summary": "This method failed its comparison with measurements on such contacts. Against 47 published barriers of cleanly laid contacts on III–V crystals, nearly all pure metals and two on an antimony-covered face, it was 0.30 eV off (root mean square), and 0.19 eV too low on average. The difference between two contacts on one crystal was 0.22 eV off, which is worse than the 0.17 eV of predicting none, though the difference between two semiconductors under one metal did beat that. These compounds, the ordered alloys and interface energies are unchecked. So these values are this method's, and aren't known to be a real contact's.", "properties": {}}, "notes": ["every interface is clean and at 0 K; the search lets the outer 3 to 4 Å of each crystal mix, which for a reactive metal can take up most or all of the contact, as that may be only 11 Å thick", "the search is short and can miss the lowest arrangement, and the barriers have no image lowering or band bending", "the k-mesh is shifted to leave out the zone's centre, so states at a band's very edge aren't sampled; a negative barrier means that the Fermi level lies in the band, and its size is rough", "VASP supplied the band edges' small steps from the k-mesh to the true extrema, and the spin–orbit shift", "the comparison with measurements above has no II–VI crystal; in a separate one, electron barriers on ZnS, ZnTe and CdTe were nearly 0.4 eV too low"], "caution": "Some of these results are doubtful; see the notes after them.", "electron_barrier_eV": 0.54, "hole_barrier_eV": 1.76, "hse06_band_gap_eV": 2.29, "interface_energy_J_per_m2": -1.35, "values_are": "means over the cells", "cells_without_a_result": 0, "barrier_standard_error_eV": 0.17, "barrier_standard_error_is": "from these cells' scatter", "chemical_potentials_against_the_elements_eV": {"Zn": -0.85, "Se": -0.85, "La": -0.3, "Cu": -0.15}, "cells": [{"contact_face": "(10-10)", "contact_strains_percent": [-2.2, -6.8], "area_angstrom2": 90.8, "formula": "Cu36La25Se57Zn50", "electron_barrier_eV": 0.32, "hole_barrier_eV": 1.97, "interface_energy_J_per_m2": -1.65, "rough_electron_barriers_at_the_semiconductors_upper_and_lower_faces_from_the_field_in_its_middle_eV": [0.16, 0.48], "depth_of_the_deepest_atom_whose_bonding_differs_from_the_bulks_angstrom": 4.4, "k_mesh": [4, 2, 1], "largest_force_eV_per_angstrom": 0.049, "relaxation_settled": true, "thickest_mixed_layer_angstrom": 5.2, "contact_atoms": 61, "contact_atoms_over_3.6_angstrom_from_the_semiconductors": 27, "structure_from_the_learned_potential": {"lattice_angstrom": [[8.015, 0.0, 0.0], [0.0, 11.334, 0.0], [4.017, -3.787, 41.895]], "species": ["Cu", "Cu", "Cu", "Cu", "Cu", "Cu", "Cu", "Cu", "Cu", "Cu", "Cu", "Cu", "Se", "Se", "La", "La", "La", "La", "La", "La", "Se", "Se", "Se", "Se", "Zn", "Se", "Zn", "Zn", "Se", "Se", "Se", "Zn", "Zn", "Zn", "Zn", "Zn", "Zn", "Se", "Se", "Se", "Se", "Se", "Se", "Se", "Se", "Zn", "Zn", "Zn", "Zn", "Se", "Se", "Se", "Se", "Zn", "Zn", "Zn", "Zn", "Se", "Se", "Se", "Se", "Zn", "Zn", "Zn", "Zn", "Se", "Se", "Se", "Se", "Zn", "Zn", "Zn", "Zn", "Se", "Se", "Se", "Se", "Zn", "Zn", "Zn", "Zn", "Se", "Se", "Se", "Se", "Zn", "Zn", "Zn", "Zn", "Se", "Se", "Se", "Se", "Zn", "Zn", "Zn", "Zn", "Se", "Se", "Zn", "Se", "Zn", "Zn", "Zn", "Se", "Zn", "Se", "Se", "Se", "Zn", "Zn", "Zn", "Se", "Zn", "Zn", "Zn", "La", "La", "Se", "Zn", "Se", "Se", "Se", "La", "Se", "Se", "La", "La", "La", "La", "Zn", "Cu", "Cu", "Cu", "Se", "Cu", "Cu", "Cu", "Cu", "Cu", "Cu", "Cu", "Cu", "Cu", "La", "La", "La", "La", "La", "La", "Cu", "Cu", "Cu", "Cu", "Cu", "Cu", "Cu", "Cu", "Cu", "Cu", "Cu", "Cu", "La", "La", "La", "La", "La", "La"], "cartesian_positions_angstrom": [[6.014, 2.026, -16.85], [2.003, 2.002, -16.848], [2.002, 5.841, -16.79], [2.005, 9.903, -16.746], [6.014, 9.902, -16.736], [6.012, 5.802, -16.747], [6.015, 7.852, -15.486], [2.007, 7.851, -15.496], [4.01, 9.209, -15.317], [8.018, 9.208, -15.316], [4.016, 6.47, -15.288], [8.012, 6.471, -15.289], [7.98, 2.075, -15.302], [4.043, 2.075, -15.308], [2.005, 4.202, -14.447], [6.011, 4.199, -14.361], [2.003, 11.381, -14.238], [6.009, 11.338, -14.201], [6.007, 7.747, -12.732], [1.999, 7.75, -12.742], [0.011, 5.393, -12.504], [3.996, 5.395, -12.504], [4.002, 10.042, -12.299], [0.003, 10.042, -12.301], [2.016, 2.38, -12.017], [6.01, 1.538, -10.355], [4.127, 11.37, -10.055], [7.898, 11.373, -10.057], [2.006, 1.286, -9.88], [6.011, 7.162, -9.842], [2.004, 7.17, -9.84], [4.003, 5.793, -9.865], [0.004, 5.792, -9.866], [6.011, 2.706, -8.133], [2.004, 2.84, -7.973], [2.005, 8.62, -7.89], [6.013, 8.595, -7.878], [4.027, 9.972, -8.049], [7.995, 9.974, -8.05], [4.028, 4.194, -8.056], [7.992, 4.195, -8.055], [6.011, 7.084, -6.011], [6.011, 1.417, -6.011], [2.004, 7.084, -6.011], [2.004, 1.417, -6.011], [0.0, 0.0, -6.011], [0.0, 5.667, -6.011], [4.007, 0.0, -6.011], [4.007, 5.667, -6.011], [0.0, 9.918, -4.007], [0.0, 4.25, -4.007], [4.007, 9.918, -4.007], [4.007, 4.25, -4.007], [2.004, 2.834, -4.007], [2.004, 8.501, -4.007], [6.011, 2.834, -4.007], [6.011, 8.501, -4.007], [2.004, 1.417, -2.004], [2.004, 7.084, -2.004], [6.011, 1.417, -2.004], [6.011, 7.084, -2.004], [4.007, 5.667, -2.004], [4.007, 0.0, -2.004], [0.0, 5.667, -2.004], [0.0, 0.0, -2.004], [4.007, 4.25, 0.0], [4.007, 9.918, 0.0], [0.0, 4.25, 0.0], [0.0, 9.918, 0.0], [6.011, 8.501, 0.0], [6.011, 2.834, 0.0], [2.004, 8.501, 0.0], [2.004, 2.834, 0.0], [6.011, 7.084, 2.004], [6.011, 1.417, 2.004], [2.004, 7.084, 2.004], [2.004, 1.417, 2.004], [0.0, 0.0, 2.004], [0.0, 5.667, 2.004], [4.007, 0.0, 2.004], [4.007, 5.667, 2.004], [0.0, 9.918, 4.007], [0.0, 4.25, 4.007], [4.007, 9.918, 4.007], [4.007, 4.25, 4.007], [2.004, 2.834, 4.007], [2.004, 8.501, 4.007], [6.011, 2.834, 4.007], [6.011, 8.501, 4.007], [2.004, 1.417, 6.011], [2.004, 7.084, 6.011], [6.011, 1.417, 6.011], [6.011, 7.084, 6.011], [4.007, 5.667, 6.011], [4.007, 0.0, 6.011], [0.0, 5.667, 6.011], [0.0, 0.0, 6.011], [7.971, 4.165, 7.856], [4.054, 9.891, 8.049], [2.091, 3.134, 7.65], [-0.01, 9.978, 8.11], [1.997, 8.552, 7.972], [5.936, 2.794, 7.984], [6.079, 8.453, 8.017], [4.048, 4.358, 8.208], [0.284, 5.555, 9.765], [6.238, 6.942, 10.052], [2.089, 7.202, 10.064], [5.935, 1.566, 10.091], [3.946, 10.957, 10.261], [4.094, 5.834, 10.388], [7.385, 10.673, 10.544], [1.275, 3.553, 10.983], [1.741, 11.154, 11.408], [-0.016, 1.647, 11.711], [5.422, 9.992, 11.956], [3.847, 2.315, 12.058], [0.078, 8.046, 12.149], [4.093, 5.215, 12.864], [1.757, 4.704, 13.046], [7.835, 5.735, 13.94], [6.033, 9.174, 14.192], [2.011, 9.276, 14.09], [0.032, 11.45, 14.454], [5.846, 2.103, 14.45], [2.175, 2.233, 14.639], [4.025, 11.086, 15.55], [4.145, 4.158, 15.918], [7.994, 3.729, 16.183], [8.02, 7.88, 16.19], [4.679, 7.909, 17.129], [1.965, 1.512, 17.138], [5.984, 1.658, 17.135], [1.89, 10.172, 17.333], [1.985, 5.789, 17.221], [7.918, 11.512, 17.27], [6.054, 5.876, 17.357], [6.079, 10.007, 17.334], [3.969, 2.043, 18.429], [3.96, 9.781, 18.508], [4.023, 5.921, 18.598], [8.025, 2.16, 18.649], [8.019, 5.785, 18.672], [8.011, 9.555, 18.742], [2.05, 7.801, 19.868], [6.032, 7.742, 19.993], [1.981, 11.586, 19.924], [6.007, 11.592, 19.896], [2.066, 3.938, 19.902], [5.968, 3.949, 19.894], [8.052, 5.812, 21.154], [4.001, 5.869, 21.135], [8.026, 9.653, 21.212], [4.017, 9.697, 21.097], [8.02, 2.179, 21.195], [4.007, 2.086, 21.147], [2.021, 5.851, 22.559], [6.022, 5.83, 22.553], [2.041, 9.645, 22.568], [5.996, 9.677, 22.572], [2.02, 2.168, 22.589], [6.004, 2.154, 22.571], [4.015, 7.74, 23.736], [8.031, 7.741, 23.741], [4.006, 11.573, 23.748], [8.03, 11.573, 23.744], [4.013, 4.026, 23.922], [8.026, 4.021, 23.925]]}, "structure_relaxed_in_r2scan": {"lattice_angstrom": [[8.015, 0.0, 0.0], [0.0, 11.334, 0.0], [4.027, -3.759, 42.001]], "species": ["Cu", "Cu", "Cu", "Cu", "Cu", "Cu", "Cu", "Cu", "Cu", "Cu", "Cu", "Cu", "Se", "Se", "La", "La", "La", "La", "La", "La", "Se", "Se", "Se", "Se", "Zn", "Se", "Zn", "Zn", "Se", "Se", "Se", "Zn", "Zn", "Zn", "Zn", "Zn", "Zn", "Se", "Se", "Se", "Se", "Se", "Se", "Se", "Se", "Zn", "Zn", "Zn", "Zn", "Se", "Se", "Se", "Se", "Zn", "Zn", "Zn", "Zn", "Se", "Se", "Se", "Se", "Zn", "Zn", "Zn", "Zn", "Se", "Se", "Se", "Se", "Zn", "Zn", "Zn", "Zn", "Se", "Se", "Se", "Se", "Zn", "Zn", "Zn", "Zn", "Se", "Se", "Se", "Se", "Zn", "Zn", "Zn", "Zn", "Se", "Se", "Se", "Se", "Zn", "Zn", "Zn", "Zn", "Se", "Se", "Zn", "Se", "Zn", "Zn", "Zn", "Se", "Zn", "Se", "Se", "Se", "Zn", "Zn", "Zn", "Se", "Zn", "Zn", "Zn", "La", "La", "Se", "Zn", "Se", "Se", "Se", "La", "Se", "Se", "La", "La", "La", "La", "Zn", "Cu", "Cu", "Cu", "Se", "Cu", "Cu", "Cu", "Cu", "Cu", "Cu", "Cu", "Cu", "Cu", "La", "La", "La", "La", "La", "La", "Cu", "Cu", "Cu", "Cu", "Cu", "Cu", "Cu", "Cu", "Cu", "Cu", "Cu", "Cu", "La", "La", "La", "La", "La", "La"], "cartesian_positions_angstrom": [[6.012, 2.079, -16.885], [2.007, 2.029, -16.884], [2.02, 5.808, -16.841], [1.993, 9.845, -16.783], [6.021, 9.828, -16.774], [5.994, 5.781, -16.808], [6.016, 7.8, -15.462], [2.003, 7.803, -15.497], [4.008, 9.17, -15.357], [8.017, 9.177, -15.358], [4.015, 6.433, -15.348], [8.008, 6.413, -15.378], [7.981, 2.081, -15.33], [4.044, 2.075, -15.334], [2.006, 4.192, -14.448], [6.008, 4.2, -14.361], [2.006, 11.365, -14.297], [6.017, 11.308, -14.271], [6.006, 7.768, -12.714], [2.005, 7.77, -12.754], [0.014, 5.412, -12.488], [3.992, 5.405, -12.478], [4.002, 10.068, -12.295], [0.008, 10.063, -12.295], [2.007, 2.343, -12.03], [6.012, 1.51, -10.287], [4.119, 11.346, -10.09], [7.904, 11.345, -10.09], [2.004, 1.281, -9.864], [6.011, 7.14, -9.825], [2.006, 7.153, -9.841], [4.004, 5.766, -9.926], [0.006, 5.772, -9.931], [6.013, 2.709, -8.148], [2.003, 2.853, -7.994], [2.004, 8.612, -7.922], [6.011, 8.593, -7.902], [4.024, 9.968, -8.032], [7.998, 9.968, -8.032], [4.032, 4.208, -8.045], [7.992, 4.212, -8.049], [6.011, 7.084, -6.011], [6.011, 1.417, -6.011], [2.004, 7.084, -6.011], [2.004, 1.417, -6.011], [0.0, 0.0, -6.011], [0.0, 5.667, -6.011], [4.007, 0.0, -6.011], [4.007, 5.667, -6.011], [0.0, 9.918, -4.007], [0.0, 4.25, -4.007], [4.007, 9.918, -4.007], [4.007, 4.25, -4.007], [2.004, 2.834, -4.007], [2.004, 8.501, -4.007], [6.011, 2.834, -4.007], [6.011, 8.501, -4.007], [2.004, 1.417, -2.004], [2.004, 7.084, -2.004], [6.011, 1.417, -2.004], [6.011, 7.084, -2.004], [4.007, 5.667, -2.004], [4.007, 0.0, -2.004], [0.0, 5.667, -2.004], [0.0, 0.0, -2.004], [4.007, 4.25, 0.0], [4.007, 9.918, 0.0], [0.0, 4.25, 0.0], [0.0, 9.918, 0.0], [6.011, 8.501, 0.0], [6.011, 2.834, 0.0], [2.004, 8.501, 0.0], [2.004, 2.834, 0.0], [6.011, 7.084, 2.004], [6.011, 1.417, 2.004], [2.004, 7.084, 2.004], [2.004, 1.417, 2.004], [0.0, 0.0, 2.004], [0.0, 5.667, 2.004], [4.007, 0.0, 2.004], [4.007, 5.667, 2.004], [0.0, 9.918, 4.007], [0.0, 4.25, 4.007], [4.007, 9.918, 4.007], [4.007, 4.25, 4.007], [2.004, 2.834, 4.007], [2.004, 8.501, 4.007], [6.011, 2.834, 4.007], [6.011, 8.501, 4.007], [2.004, 1.417, 6.011], [2.004, 7.084, 6.011], [6.011, 1.417, 6.011], [6.011, 7.084, 6.011], [4.007, 5.667, 6.011], [4.007, 0.0, 6.011], [0.0, 5.667, 6.011], [0.0, 0.0, 6.011], [7.947, 4.142, 7.83], [4.038, 9.91, 8.06], [2.08, 3.14, 7.671], [-0.02, 9.959, 8.033], [1.994, 8.562, 7.989], [5.906, 2.758, 8.043], [6.056, 8.468, 8.026], [4.04, 4.358, 8.177], [0.275, 5.522, 9.749], [6.226, 6.915, 9.98], [2.046, 7.191, 10.034], [5.927, 1.535, 10.119], [3.838, 10.892, 10.337], [4.065, 5.865, 10.387], [7.415, 10.686, 10.438], [1.264, 3.559, 10.977], [1.68, 11.061, 11.59], [0.026, 1.617, 11.769], [5.462, 10.025, 11.924], [3.804, 2.257, 12.143], [-0.006, 8.059, 12.128], [4.153, 5.196, 12.801], [1.802, 4.84, 12.968], [7.89, 5.756, 13.951], [6.024, 9.204, 14.171], [2.036, 9.473, 13.742], [0.014, 11.521, 14.53], [5.816, 2.144, 14.552], [2.162, 2.285, 14.728], [4.007, 11.057, 15.543], [4.112, 4.22, 15.977], [7.978, 3.808, 16.231], [8.117, 7.944, 16.143], [4.691, 7.968, 17.104], [1.984, 1.558, 17.168], [6.024, 1.614, 17.132], [1.919, 10.119, 17.347], [1.964, 5.841, 17.287], [7.99, 11.496, 17.308], [6.067, 5.988, 17.352], [6.108, 10.049, 17.316], [4.015, 2.054, 18.45], [3.99, 9.768, 18.547], [4.043, 5.999, 18.63], [8.031, 2.136, 18.669], [7.999, 5.887, 18.729], [8.015, 9.541, 18.775], [2.045, 7.803, 19.936], [6.042, 7.739, 20.064], [2.025, 11.626, 19.94], [6.002, 11.614, 19.918], [2.082, 3.969, 19.88], [5.987, 4.0, 19.878], [8.066, 5.791, 21.223], [4.005, 5.846, 21.202], [8.046, 9.689, 21.248], [4.016, 9.724, 21.133], [8.04, 2.232, 21.212], [4.025, 2.147, 21.153], [2.029, 5.862, 22.624], [6.029, 5.854, 22.622], [2.053, 9.674, 22.63], [6.005, 9.678, 22.618], [2.035, 2.175, 22.626], [6.021, 2.173, 22.608], [4.027, 7.778, 23.82], [8.043, 7.765, 23.865], [4.026, 11.596, 23.858], [8.033, 11.587, 23.806], [4.023, 4.017, 23.959], [8.037, 4.037, 23.964]]}}, {"contact_face": "(10-11)", "contact_strains_percent": [3.5, -4.9], "area_angstrom2": 68.1, "formula": "Cu28La16Se41Zn35", "electron_barrier_eV": 1.02, "hole_barrier_eV": 1.27, "interface_energy_J_per_m2": -1.41, "rough_electron_barriers_at_the_semiconductors_upper_and_lower_faces_from_the_field_in_its_middle_eV": [0.87, 1.17], "depth_of_the_deepest_atom_whose_bonding_differs_from_the_bulks_angstrom": 4.0, "k_mesh": [6, 2, 1], "largest_force_eV_per_angstrom": 0.101, "relaxation_settled": true, "thickest_mixed_layer_angstrom": 3.9, "contact_atoms": 44, "contact_atoms_over_3.6_angstrom_from_the_semiconductors": 13, "structure_from_the_learned_potential": {"lattice_angstrom": [[0.0, 5.667, 0.0], [-12.022, 0.0, 0.0], [-3.678, -1.001, 38.907]], "species": ["La", "La", "La", "Cu", "Cu", "Cu", "Cu", "Cu", "Cu", "Cu", "Se", "Se", "Zn", "Cu", "La", "La", "La", "Se", "Se", "Se", "Se", "Se", "Se", "Zn", "Zn", "Zn", "Zn", "Zn", "Zn", "Se", "Se", "Se", "Se", "Se", "Se", "Zn", "Zn", "Zn", "Se", "Se", "Se", "Zn", "Zn", "Zn", "Se", "Se", "Se", "Zn", "Zn", "Zn", "Se", "Se", "Se", "Zn", "Zn", "Zn", "Se", "Se", "Se", "Zn", "Zn", "Zn", "Se", "Se", "Se", "Zn", "Zn", "Zn", "Se", "Se", "Se", "Zn", "Zn", "Zn", "Se", "Se", "Zn", "Se", "Zn", "Zn", "Zn", "Se", "Se", "Zn", "La", "Cu", "La", "Se", "Se", "Cu", "La", "Zn", "Se", "Cu", "La", "Se", "Cu", "Cu", "Zn", "Cu", "Cu", "Cu", "La", "La", "La", "Cu", "Cu", "Cu", "Cu", "Cu", "Cu", "La", "La", "La", "Cu", "Cu", "Cu", "Cu", "Cu", "Cu"], "cartesian_positions_angstrom": [[-10.756, 0.378, -16.873], [-6.726, 2.24, -17.261], [-2.971, 3.521, -17.06], [-1.625, 0.683, -17.224], [-5.538, 5.141, -17.002], [-9.622, 3.333, -16.28], [-11.707, 3.796, -14.997], [-3.69, 0.705, -15.882], [-9.569, 4.935, -14.303], [-12.944, 1.776, -15.16], [-4.943, 2.456, -14.72], [-8.469, 1.358, -15.101], [-1.892, 5.154, -14.76], [-11.882, 5.808, -13.677], [-6.057, -0.416, -14.042], [-2.573, 2.386, -12.715], [-10.055, 2.272, -12.74], [-8.246, 4.542, -12.252], [-12.193, 4.186, -11.937], [-3.681, 5.136, -12.362], [-1.99, 1.47, -9.93], [-6.004, 1.534, -10.23], [-10.041, 1.381, -9.925], [-4.059, 5.818, -9.894], [-7.943, 5.759, -9.974], [-0.043, 5.645, -9.927], [-2.015, 2.885, -7.956], [-6.022, 2.753, -8.105], [-9.995, 2.865, -7.98], [-7.984, 4.25, -8.045], [0.004, 4.233, -7.964], [-4.042, 4.245, -8.038], [-2.004, 1.417, -6.011], [-10.018, 1.417, -6.011], [-6.011, 1.417, -6.011], [0.0, 0.0, -6.011], [-8.014, 0.0, -6.011], [-4.007, 0.0, -6.011], [0.0, 4.25, -4.007], [-8.014, 4.25, -4.007], [-4.007, 4.25, -4.007], [-10.018, 2.834, -4.007], [-6.011, 2.834, -4.007], [-2.004, 2.834, -4.007], [-10.018, 1.417, -2.004], [-6.011, 1.417, -2.004], [-2.004, 1.417, -2.004], [-8.014, 0.0, -2.004], [-4.007, 0.0, -2.004], [0.0, 0.0, -2.004], [-8.014, 4.25, 0.0], [-4.007, 4.25, 0.0], [0.0, 4.25, 0.0], [-6.011, 2.834, 0.0], [-2.004, 2.834, 0.0], [-10.018, 2.834, 0.0], [-6.011, 1.417, 2.004], [-2.004, 1.417, 2.004], [-10.018, 1.417, 2.004], [-4.007, 0.0, 2.004], [0.0, 0.0, 2.004], [-8.014, 0.0, 2.004], [-4.007, 4.25, 4.007], [0.0, 4.25, 4.007], [-8.014, 4.25, 4.007], [-2.004, 2.834, 4.007], [-10.018, 2.834, 4.007], [-6.011, 2.834, 4.007], [-2.004, 1.417, 6.011], [-10.018, 1.417, 6.011], [-6.011, 1.417, 6.011], [0.0, 0.0, 6.011], [-8.014, 0.0, 6.011], [-4.007, 0.0, 6.011], [-4.12, 4.195, 7.973], [-11.98, 4.318, 8.045], [-1.968, 2.955, 7.919], [-8.038, 4.313, 8.061], [-6.155, 2.814, 7.889], [-9.952, 2.687, 8.338], [-4.112, 5.657, 9.846], [-2.464, 1.614, 9.939], [-6.234, 1.438, 10.003], [-8.809, 1.266, 10.384], [-11.775, 0.559, 10.546], [-9.908, 3.418, 11.045], [-6.936, 4.184, 10.885], [-0.374, 3.48, 11.323], [-4.325, 5.103, 12.319], [-9.054, 5.382, 12.328], [-3.211, 2.253, 12.812], [-8.831, 2.174, 12.914], [-0.711, 0.676, 13.533], [-6.754, 0.65, 12.994], [-11.405, 3.509, 13.974], [-6.008, 2.629, 14.087], [-2.775, 5.016, 14.528], [-10.285, 0.712, 14.294], [-7.945, 4.703, 14.401], [-1.841, 3.034, 15.862], [-5.623, 0.644, 15.561], [-9.751, 4.787, 16.111], [-4.583, 3.68, 16.545], [-8.346, 1.884, 16.189], [-0.628, 5.87, 16.558], [-7.337, 4.914, 16.867], [-3.347, 0.941, 16.506], [-11.485, 3.034, 16.895], [-6.765, 3.509, 18.831], [-2.689, 5.237, 18.716], [-10.68, 1.345, 18.525], [-9.679, 4.205, 18.975], [-5.335, 0.78, 18.854], [-1.6, 2.531, 19.287], [-8.284, 1.46, 19.234], [-4.448, 3.732, 19.88], [-0.355, 5.424, 19.659], [-7.464, 5.261, 20.585], [-3.731, 2.016, 21.609], [0.382, 3.912, 21.574]]}, "structure_relaxed_in_r2scan": {"lattice_angstrom": [[0.0, 5.667, 0.0], [-12.022, 0.0, 0.0], [-3.684, -0.955, 39.045]], "species": ["La", "La", "La", "Cu", "Cu", "Cu", "Cu", "Cu", "Cu", "Cu", "Se", "Se", "Zn", "Cu", "La", "La", "La", "Se", "Se", "Se", "Se", "Se", "Se", "Zn", "Zn", "Zn", "Zn", "Zn", "Zn", "Se", "Se", "Se", "Se", "Se", "Se", "Zn", "Zn", "Zn", "Se", "Se", "Se", "Zn", "Zn", "Zn", "Se", "Se", "Se", "Zn", "Zn", "Zn", "Se", "Se", "Se", "Zn", "Zn", "Zn", "Se", "Se", "Se", "Zn", "Zn", "Zn", "Se", "Se", "Se", "Zn", "Zn", "Zn", "Se", "Se", "Se", "Zn", "Zn", "Zn", "Se", "Se", "Zn", "Se", "Zn", "Zn", "Zn", "Se", "Se", "Zn", "La", "Cu", "La", "Se", "Se", "Cu", "La", "Zn", "Se", "Cu", "La", "Se", "Cu", "Cu", "Zn", "Cu", "Cu", "Cu", "La", "La", "La", "Cu", "Cu", "Cu", "Cu", "Cu", "Cu", "La", "La", "La", "Cu", "Cu", "Cu", "Cu", "Cu", "Cu"], "cartesian_positions_angstrom": [[-10.654, 0.373, -16.943], [-6.692, 2.209, -17.306], [-2.879, 3.556, -17.045], [-1.586, 0.704, -17.27], [-5.529, 5.098, -17.064], [-9.645, 3.317, -16.343], [-11.737, 3.832, -15.136], [-3.698, 0.702, -15.956], [-9.582, 4.887, -14.322], [-12.81, 1.715, -15.186], [-4.908, 2.458, -14.746], [-8.46, 1.32, -15.095], [-1.926, 5.246, -14.742], [-11.881, 5.664, -13.638], [-6.068, -0.418, -14.051], [-2.549, 2.411, -12.715], [-10.093, 2.274, -12.753], [-8.271, 4.543, -12.248], [-12.203, 4.167, -11.84], [-3.719, 5.13, -12.324], [-1.996, 1.476, -9.92], [-6.036, 1.537, -10.203], [-10.054, 1.391, -9.929], [-4.074, 5.82, -9.901], [-7.969, 5.755, -9.977], [-0.048, 5.658, -9.891], [-2.028, 2.892, -7.96], [-6.033, 2.757, -8.1], [-9.998, 2.864, -7.985], [-7.996, 4.253, -8.039], [0.001, 4.229, -7.942], [-4.051, 4.253, -8.032], [-2.004, 1.417, -6.011], [-10.018, 1.417, -6.011], [-6.011, 1.417, -6.011], [0.0, 0.0, -6.011], [-8.014, 0.0, -6.011], [-4.007, 0.0, -6.011], [0.0, 4.25, -4.007], [-8.014, 4.25, -4.007], [-4.007, 4.25, -4.007], [-10.018, 2.834, -4.007], [-6.011, 2.834, -4.007], [-2.004, 2.834, -4.007], [-10.018, 1.417, -2.004], [-6.011, 1.417, -2.004], [-2.004, 1.417, -2.004], [-8.014, 0.0, -2.004], [-4.007, 0.0, -2.004], [0.0, 0.0, -2.004], [-8.014, 4.25, 0.0], [-4.007, 4.25, 0.0], [0.0, 4.25, 0.0], [-6.011, 2.834, 0.0], [-2.004, 2.834, 0.0], [-10.018, 2.834, 0.0], [-6.011, 1.417, 2.004], [-2.004, 1.417, 2.004], [-10.018, 1.417, 2.004], [-4.007, 0.0, 2.004], [0.0, 0.0, 2.004], [-8.014, 0.0, 2.004], [-4.007, 4.25, 4.007], [0.0, 4.25, 4.007], [-8.014, 4.25, 4.007], [-2.004, 2.834, 4.007], [-10.018, 2.834, 4.007], [-6.011, 2.834, 4.007], [-2.004, 1.417, 6.011], [-10.018, 1.417, 6.011], [-6.011, 1.417, 6.011], [0.0, 0.0, 6.011], [-8.014, 0.0, 6.011], [-4.007, 0.0, 6.011], [-4.115, 4.197, 7.965], [-11.955, 4.304, 8.03], [-1.954, 2.958, 7.93], [-8.063, 4.315, 8.05], [-6.167, 2.829, 7.87], [-9.928, 2.659, 8.328], [-4.089, 5.67, 9.835], [-2.453, 1.635, 9.955], [-6.242, 1.404, 9.93], [-8.788, 1.3, 10.352], [-11.786, 0.556, 10.542], [-9.875, 3.398, 11.118], [-6.874, 4.154, 10.84], [-0.279, 3.458, 11.3], [-4.31, 5.066, 12.286], [-8.96, 5.399, 12.32], [-3.223, 2.202, 12.876], [-8.795, 2.136, 12.942], [-0.67, 0.662, 13.518], [-6.604, 0.54, 13.017], [-11.437, 3.489, 14.006], [-6.151, 2.648, 13.999], [-2.739, 4.977, 14.529], [-10.244, 0.675, 14.312], [-7.926, 4.832, 14.491], [-1.864, 2.991, 15.871], [-5.704, 0.661, 15.561], [-9.779, 4.78, 16.154], [-4.615, 3.716, 16.482], [-8.395, 1.941, 16.234], [-0.684, 5.831, 16.56], [-7.357, 4.946, 16.972], [-3.413, 0.958, 16.468], [-11.515, 3.016, 16.943], [-6.766, 3.537, 18.907], [-2.725, 5.247, 18.7], [-10.681, 1.337, 18.566], [-9.712, 4.202, 19.037], [-5.337, 0.791, 18.911], [-1.62, 2.545, 19.341], [-8.29, 1.485, 19.267], [-4.432, 3.748, 19.93], [-0.388, 5.435, 19.692], [-7.478, 5.329, 20.675], [-3.717, 2.011, 21.63], [0.392, 3.899, 21.59]]}}, {"contact_face": "(10-11)", "contact_strains_percent": [1.5, -3.0], "area_angstrom2": 90.8, "formula": "Cu40La27Se55Zn51", "electron_barrier_eV": 0.32, "hole_barrier_eV": 1.97, "interface_energy_J_per_m2": -1.22, "rough_electron_barriers_at_the_semiconductors_upper_and_lower_faces_from_the_field_in_its_middle_eV": [0.44, 0.2], "depth_of_the_deepest_atom_whose_bonding_differs_from_the_bulks_angstrom": 4.1, "k_mesh": [6, 2, 1], "largest_force_eV_per_angstrom": 0.056, "relaxation_settled": true, "thickest_mixed_layer_angstrom": 6.1, "contact_atoms": 67, "contact_atoms_over_3.6_angstrom_from_the_semiconductors": 27, "structure_from_the_learned_potential": {"lattice_angstrom": [[0.0, 5.667, 0.0], [-16.029, 0.0, 0.0], [-5.256, 2.611, 42.508]], "species": ["Cu", "Cu", "Cu", "Cu", "Zn", "La", "La", "La", "Cu", "Cu", "Cu", "Cu", "La", "Cu", "Cu", "Cu", "Zn", "Cu", "Se", "Se", "La", "Zn", "La", "La", "La", "Se", "Se", "La", "Se", "Zn", "Se", "Se", "Se", "Zn", "Zn", "Zn", "Zn", "Zn", "Se", "Zn", "Se", "Se", "Se", "Se", "Se", "Se", "Se", "Zn", "Zn", "Zn", "Zn", "Se", "Se", "Se", "Se", "Zn", "Zn", "Zn", "Zn", "Se", "Se", "Se", "Se", "Zn", "Zn", "Zn", "Zn", "Se", "Se", "Se", "Se", "Zn", "Zn", "Zn", "Zn", "Se", "Se", "Se", "Se", "Zn", "Zn", "Zn", "Zn", "Se", "Se", "Se", "Se", "Zn", "Zn", "Zn", "Zn", "Se", "Se", "Se", "Se", "Zn", "Zn", "Zn", "Zn", "Se", "Se", "Se", "Zn", "Se", "Zn", "Zn", "Zn", "Zn", "Zn", "Se", "Se", "Se", "Se", "Zn", "La", "Zn", "Zn", "Se", "La", "Se", "La", "Zn", "Se", "Se", "La", "Se", "La", "Se", "Cu", "La", "Se", "Zn", "Cu", "Zn", "Cu", "Zn", "Cu", "Cu", "Cu", "Cu", "Cu", "La", "La", "La", "La", "Cu", "Cu", "Cu", "Cu", "Cu", "Cu", "Cu", "Cu", "La", "La", "La", "La", "Cu", "Cu", "Cu", "Cu", "Cu", "Cu", "Cu", "Cu", "La", "La", "La", "La", "Cu", "Cu", "Cu", "Cu"], "cartesian_positions_angstrom": [[-1.364, 5.185, -17.36], [-14.148, 2.512, -17.079], [-5.971, 5.302, -17.322], [-10.087, 4.13, -17.06], [-2.233, 1.685, -16.761], [-5.109, 2.59, -16.224], [-13.017, 5.299, -16.082], [-8.873, 1.261, -16.274], [-15.894, 0.972, -15.902], [-3.591, 5.268, -16.194], [-11.766, 2.48, -16.109], [-7.806, 4.118, -15.969], [-16.74, 3.743, -14.962], [-13.93, 2.28, -14.766], [-5.726, 5.243, -14.935], [-10.079, 3.645, -14.741], [-2.093, 0.802, -14.435], [-3.533, 4.435, -13.865], [-7.004, 1.326, -13.83], [-12.83, 0.611, -13.21], [-4.354, 1.541, -12.47], [-10.386, 5.914, -13.83], [-15.643, 1.296, -12.422], [-7.919, 3.978, -12.733], [-12.15, 3.433, -12.36], [-15.424, 4.145, -11.878], [-4.968, 4.37, -11.763], [-2.136, 4.415, -10.679], [-9.891, 2.586, -10.622], [-10.027, 5.962, -11.345], [-2.011, 1.588, -10.269], [-6.277, 1.694, -10.118], [-13.743, 1.682, -10.05], [-5.98, 5.164, -9.416], [-14.157, 5.135, -9.427], [-10.01, 2.884, -8.128], [-2.038, 2.674, -8.001], [-6.087, 2.764, -7.969], [-16.079, 4.304, -8.086], [-13.98, 2.803, -7.925], [-7.961, 4.362, -8.054], [-12.084, 4.365, -8.096], [-3.984, 4.303, -8.084], [-14.025, 1.417, -6.011], [-10.018, 1.417, -6.011], [-6.011, 1.417, -6.011], [-2.004, 1.417, -6.011], [-12.022, 0.0, -6.011], [-8.014, 0.0, -6.011], [-4.007, 0.0, -6.011], [0.0, 0.0, -6.011], [-12.022, 4.25, -4.007], [-8.014, 4.25, -4.007], [-4.007, 4.25, -4.007], [0.0, 4.25, -4.007], [-10.018, 2.834, -4.007], [-6.011, 2.834, -4.007], [-2.004, 2.834, -4.007], [-14.025, 2.834, -4.007], [-10.018, 1.417, -2.004], [-6.011, 1.417, -2.004], [-2.004, 1.417, -2.004], [-14.025, 1.417, -2.004], [-8.014, 0.0, -2.004], [-4.007, 0.0, -2.004], [0.0, 0.0, -2.004], [-12.022, 0.0, -2.004], [-8.014, 4.25, 0.0], [-4.007, 4.25, 0.0], [0.0, 4.25, 0.0], [-12.022, 4.25, 0.0], [-6.011, 2.834, 0.0], [-2.004, 2.834, 0.0], [-14.025, 2.834, 0.0], [-10.018, 2.834, 0.0], [-6.011, 1.417, 2.004], [-2.004, 1.417, 2.004], [-14.025, 1.417, 2.004], [-10.018, 1.417, 2.004], [-4.007, 0.0, 2.004], [0.0, 0.0, 2.004], [-12.022, 0.0, 2.004], [-8.014, 0.0, 2.004], [-4.007, 4.25, 4.007], [0.0, 4.25, 4.007], [-12.022, 4.25, 4.007], [-8.014, 4.25, 4.007], [-2.004, 2.834, 4.007], [-14.025, 2.834, 4.007], [-10.018, 2.834, 4.007], [-6.011, 2.834, 4.007], [-2.004, 1.417, 6.011], [-14.025, 1.417, 6.011], [-10.018, 1.417, 6.011], [-6.011, 1.417, 6.011], [0.0, 0.0, 6.011], [-12.022, 0.0, 6.011], [-8.014, 0.0, 6.011], [-4.007, 0.0, 6.011], [-12.108, 4.228, 7.895], [-7.954, 4.184, 7.966], [-16.019, 4.224, 8.049], [-10.043, 2.941, 7.857], [-4.01, 4.304, 8.111], [-2.042, 2.865, 7.973], [-5.899, 2.729, 8.095], [-14.07, 2.729, 8.08], [-11.988, 5.669, 9.814], [-15.899, 5.554, 10.055], [-1.932, 1.506, 10.11], [-10.274, 1.944, 10.109], [-13.981, 1.399, 10.249], [-5.877, 1.429, 10.281], [-3.903, 5.56, 10.387], [-8.312, 5.457, 10.59], [-11.055, 3.978, 11.252], [-2.533, 3.697, 11.352], [-0.11, 4.208, 12.228], [-12.09, 0.818, 12.796], [-6.706, 4.358, 12.85], [-0.929, 1.288, 13.041], [-3.894, 5.073, 13.047], [-9.133, 1.203, 13.383], [-12.069, 3.592, 13.462], [-6.084, 1.563, 13.491], [-3.325, 2.714, 13.782], [-9.232, 4.073, 14.492], [-14.571, 1.219, 14.725], [-3.431, 0.703, 15.141], [-14.306, 4.058, 15.385], [-11.517, -0.033, 16.057], [-8.021, 1.292, 16.189], [-4.301, 4.156, 15.663], [-1.553, 4.96, 15.676], [-2.133, 2.532, 16.204], [-5.606, 0.625, 16.408], [-9.396, 5.206, 17.261], [-4.255, 2.341, 17.451], [-0.46, 3.769, 17.557], [-12.663, 5.488, 18.202], [-8.529, 1.439, 18.634], [-6.877, 3.776, 17.748], [-11.226, 2.562, 17.794], [-15.485, 0.946, 17.907], [-3.239, 5.153, 18.263], [-14.203, 3.621, 18.506], [-2.095, 2.268, 18.635], [-6.058, 1.018, 18.867], [-10.436, 5.544, 19.329], [-1.393, 0.546, 20.302], [-13.299, 1.634, 19.873], [-5.409, 4.735, 20.344], [-9.44, 3.291, 19.994], [-4.143, 1.949, 20.941], [-16.307, 3.332, 20.863], [-8.187, 0.104, 21.09], [-12.441, 4.445, 21.02], [-3.106, 4.698, 21.343], [-15.098, 0.386, 21.103], [-7.048, 2.822, 20.61], [-11.012, 1.6, 20.987], [-2.627, 3.251, 23.414], [-14.564, 4.55, 23.194], [-6.467, 1.777, 22.813], [-10.509, 6.068, 23.28], [-5.412, 4.594, 23.496], [-1.308, 5.941, 23.394], [-9.266, 3.102, 23.207], [-13.338, 1.563, 23.259], [-4.36, 1.649, 24.354], [-16.262, 3.058, 24.185], [-8.172, 6.126, 24.296], [-12.152, 4.328, 24.016]]}, "structure_relaxed_in_r2scan": {"lattice_angstrom": [[0.0, 5.667, 0.0], [-16.029, 0.0, 0.0], [-5.247, 2.586, 42.631]], "species": ["Cu", "Cu", "Cu", "Cu", "Zn", "La", "La", "La", "Cu", "Cu", "Cu", "Cu", "La", "Cu", "Cu", "Cu", "Zn", "Cu", "Se", "Se", "La", "Zn", "La", "La", "La", "Se", "Se", "La", "Se", "Zn", "Se", "Se", "Se", "Zn", "Zn", "Zn", "Zn", "Zn", "Se", "Zn", "Se", "Se", "Se", "Se", "Se", "Se", "Se", "Zn", "Zn", "Zn", "Zn", "Se", "Se", "Se", "Se", "Zn", "Zn", "Zn", "Zn", "Se", "Se", "Se", "Se", "Zn", "Zn", "Zn", "Zn", "Se", "Se", "Se", "Se", "Zn", "Zn", "Zn", "Zn", "Se", "Se", "Se", "Se", "Zn", "Zn", "Zn", "Zn", "Se", "Se", "Se", "Se", "Zn", "Zn", "Zn", "Zn", "Se", "Se", "Se", "Se", "Zn", "Zn", "Zn", "Zn", "Se", "Se", "Se", "Zn", "Se", "Zn", "Zn", "Zn", "Zn", "Zn", "Se", "Se", "Se", "Se", "Zn", "La", "Zn", "Zn", "Se", "La", "Se", "La", "Zn", "Se", "Se", "La", "Se", "La", "Se", "Cu", "La", "Se", "Zn", "Cu", "Zn", "Cu", "Zn", "Cu", "Cu", "Cu", "Cu", "Cu", "La", "La", "La", "La", "Cu", "Cu", "Cu", "Cu", "Cu", "Cu", "Cu", "Cu", "La", "La", "La", "La", "Cu", "Cu", "Cu", "Cu", "Cu", "Cu", "Cu", "Cu", "La", "La", "La", "La", "Cu", "Cu", "Cu", "Cu"], "cartesian_positions_angstrom": [[-1.397, 5.199, -17.363], [-14.137, 2.565, -17.077], [-5.97, 5.307, -17.307], [-10.05, 4.068, -17.169], [-2.21, 1.723, -16.769], [-5.095, 2.545, -16.194], [-13.008, 5.346, -16.101], [-8.845, 1.218, -16.25], [-15.916, 1.057, -15.906], [-3.609, 5.301, -16.195], [-11.78, 2.545, -16.067], [-7.774, 4.065, -16.049], [-16.596, 3.849, -14.924], [-13.958, 2.325, -14.741], [-5.721, 5.16, -14.917], [-10.041, 3.782, -14.811], [-2.092, 0.896, -14.412], [-3.438, 4.484, -13.835], [-6.985, 1.292, -13.798], [-12.908, 0.574, -13.224], [-4.391, 1.544, -12.4], [-10.458, 6.004, -13.801], [-15.693, 1.378, -12.388], [-7.952, 3.956, -12.751], [-12.165, 3.395, -12.35], [-15.388, 4.219, -11.786], [-4.983, 4.372, -11.716], [-2.134, 4.447, -10.661], [-9.879, 2.562, -10.609], [-10.018, 5.944, -11.314], [-2.038, 1.614, -10.262], [-6.269, 1.687, -10.079], [-13.744, 1.649, -10.047], [-6.025, 5.107, -9.498], [-14.267, 5.074, -9.588], [-10.044, 2.916, -8.156], [-2.052, 2.67, -8.007], [-6.061, 2.768, -7.97], [-16.079, 4.278, -8.049], [-13.974, 2.794, -7.952], [-7.959, 4.351, -8.033], [-12.101, 4.376, -8.102], [-3.995, 4.287, -8.046], [-14.025, 1.417, -6.011], [-10.018, 1.417, -6.011], [-6.011, 1.417, -6.011], [-2.004, 1.417, -6.011], [-12.022, 0.0, -6.011], [-8.014, 0.0, -6.011], [-4.007, 0.0, -6.011], [0.0, 0.0, -6.011], [-12.022, 4.25, -4.007], [-8.014, 4.25, -4.007], [-4.007, 4.25, -4.007], [0.0, 4.25, -4.007], [-10.018, 2.834, -4.007], [-6.011, 2.834, -4.007], [-2.004, 2.834, -4.007], [-14.025, 2.834, -4.007], [-10.018, 1.417, -2.004], [-6.011, 1.417, -2.004], [-2.004, 1.417, -2.004], [-14.025, 1.417, -2.004], [-8.014, 0.0, -2.004], [-4.007, 0.0, -2.004], [0.0, 0.0, -2.004], [-12.022, 0.0, -2.004], [-8.014, 4.25, 0.0], [-4.007, 4.25, 0.0], [0.0, 4.25, 0.0], [-12.022, 4.25, 0.0], [-6.011, 2.834, 0.0], [-2.004, 2.834, 0.0], [-14.025, 2.834, 0.0], [-10.018, 2.834, 0.0], [-6.011, 1.417, 2.004], [-2.004, 1.417, 2.004], [-14.025, 1.417, 2.004], [-10.018, 1.417, 2.004], [-4.007, 0.0, 2.004], [0.0, 0.0, 2.004], [-12.022, 0.0, 2.004], [-8.014, 0.0, 2.004], [-4.007, 4.25, 4.007], [0.0, 4.25, 4.007], [-12.022, 4.25, 4.007], [-8.014, 4.25, 4.007], [-2.004, 2.834, 4.007], [-14.025, 2.834, 4.007], [-10.018, 2.834, 4.007], [-6.011, 2.834, 4.007], [-2.004, 1.417, 6.011], [-14.025, 1.417, 6.011], [-10.018, 1.417, 6.011], [-6.011, 1.417, 6.011], [0.0, 0.0, 6.011], [-12.022, 0.0, 6.011], [-8.014, 0.0, 6.011], [-4.007, 0.0, 6.011], [-12.093, 4.22, 7.885], [-7.942, 4.179, 7.953], [-16.004, 4.224, 8.023], [-10.029, 2.934, 7.893], [-3.992, 4.295, 8.049], [-2.026, 2.866, 7.999], [-5.887, 2.73, 8.124], [-14.052, 2.707, 8.125], [-11.949, 5.646, 9.824], [-15.898, 5.557, 10.042], [-1.919, 1.525, 10.092], [-10.27, 1.965, 10.13], [-13.964, 1.364, 10.223], [-5.773, 1.443, 10.26], [-3.848, 5.522, 10.328], [-8.248, 5.532, 10.584], [-10.864, 4.026, 11.305], [-2.52, 3.726, 11.372], [-0.105, 4.21, 12.168], [-12.006, 0.868, 12.821], [-6.61, 4.393, 12.749], [-0.944, 1.281, 13.031], [-3.843, 5.114, 13.075], [-9.05, 1.262, 13.375], [-12.16, 3.639, 13.313], [-6.021, 1.6, 13.506], [-3.28, 2.803, 13.858], [-9.216, 4.098, 14.352], [-14.571, 1.262, 14.694], [-3.456, 0.688, 15.168], [-14.299, 4.094, 15.309], [-11.592, -0.014, 15.936], [-8.069, 1.34, 16.058], [-4.453, 4.173, 15.712], [-1.59, 4.901, 15.561], [-2.162, 2.536, 16.18], [-5.664, 0.637, 16.412], [-9.487, 5.302, 17.097], [-4.287, 2.359, 17.404], [-0.501, 3.786, 17.49], [-12.685, 5.49, 18.138], [-8.547, 1.413, 18.534], [-7.03, 3.812, 17.752], [-11.216, 2.58, 17.757], [-15.603, 0.971, 17.796], [-3.349, 5.161, 18.27], [-14.243, 3.637, 18.424], [-2.149, 2.289, 18.643], [-6.045, 1.104, 18.9], [-10.419, 5.478, 19.264], [-1.396, 0.535, 20.294], [-13.359, 1.636, 19.833], [-5.432, 4.778, 20.409], [-9.459, 3.192, 20.073], [-4.119, 1.941, 21.021], [-16.314, 3.314, 20.894], [-8.201, 0.187, 21.069], [-12.47, 4.443, 20.961], [-3.093, 4.69, 21.385], [-15.106, 0.378, 21.112], [-7.053, 2.888, 20.72], [-11.074, 1.526, 21.019], [-2.586, 3.201, 23.45], [-14.559, 4.543, 23.251], [-6.486, 1.777, 22.923], [-10.518, 6.043, 23.333], [-5.39, 4.573, 23.549], [-1.306, 5.935, 23.482], [-9.328, 3.105, 23.278], [-13.355, 1.57, 23.282], [-4.367, 1.676, 24.461], [-16.235, 3.04, 24.252], [-8.206, 6.122, 24.38], [-12.172, 4.347, 24.117]]}}, {"contact_face": "(10-10)", "contact_strains_percent": [0.8, -3.1], "area_angstrom2": 113.5, "formula": "Cu42La28Se69Zn62", "electron_barrier_eV": 0.48, "hole_barrier_eV": 1.81, "interface_energy_J_per_m2": -1.13, "rough_electron_barriers_at_the_semiconductors_upper_and_lower_faces_from_the_field_in_its_middle_eV": [0.87, 0.09], "depth_of_the_deepest_atom_whose_bonding_differs_from_the_bulks_angstrom": 4.0, "k_mesh": [6, 2, 1], "largest_force_eV_per_angstrom": 0.092, "relaxation_settled": true, "thickest_mixed_layer_angstrom": 5.5, "contact_atoms": 70, "contact_atoms_over_3.6_angstrom_from_the_semiconductors": 28, "structure_from_the_learned_potential": {"lattice_angstrom": [[0.0, 5.667, 0.0], [-20.036, 0.0, 0.0], [5.529, 0.973, 40.329]], "species": ["Cu", "Cu", "Cu", "Cu", "Cu", "Cu", "Cu", "Cu", "Cu", "Cu", "Cu", "Cu", "Cu", "Zn", "Se", "Cu", "La", "La", "La", "La", "La", "La", "Se", "Se", "Se", "Se", "Se", "Zn", "La", "Se", "Se", "Se", "Se", "Se", "Se", "Zn", "Zn", "Zn", "Zn", "Zn", "Zn", "Zn", "Zn", "Zn", "Zn", "Se", "Se", "Se", "Se", "Se", "Se", "Se", "Se", "Se", "Se", "Zn", "Zn", "Zn", "Zn", "Zn", "Se", "Se", "Se", "Se", "Se", "Zn", "Zn", "Zn", "Zn", "Zn", "Se", "Se", "Se", "Se", "Se", "Zn", "Zn", "Zn", "Zn", "Zn", "Se", "Se", "Se", "Se", "Se", "Zn", "Zn", "Zn", "Zn", "Zn", "Se", "Se", "Se", "Se", "Se", "Zn", "Zn", "Zn", "Zn", "Zn", "Se", "Se", "Se", "Se", "Se", "Zn", "Zn", "Zn", "Zn", "Zn", "Se", "Se", "Se", "Se", "Se", "Zn", "Zn", "Zn", "Zn", "Zn", "Se", "Se", "Zn", "Se", "Zn", "Se", "Se", "Zn", "Zn", "Zn", "Zn", "Zn", "Zn", "Se", "Se", "Se", "Se", "Se", "La", "Zn", "Se", "Zn", "Se", "Se", "La", "Se", "Se", "La", "Zn", "Cu", "Zn", "Zn", "La", "Cu", "La", "La", "La", "Se", "Cu", "Cu", "Zn", "Se", "Cu", "Zn", "Cu", "Cu", "Cu", "Cu", "Cu", "Cu", "Cu", "Cu", "Cu", "La", "La", "La", "La", "La", "La", "La", "Cu", "Cu", "Cu", "Cu", "Cu", "Cu", "Cu", "Cu", "Cu", "Cu", "Cu", "Cu", "Cu", "Cu", "La", "La", "La", "La", "La", "La", "La"], "cartesian_positions_angstrom": [[-14.14, 2.864, -17.106], [-17.334, 5.649, -17.116], [-2.824, 0.872, -17.036], [-12.101, 4.493, -16.603], [-8.649, 1.552, -16.715], [-5.564, 4.134, -16.896], [0.264, 3.576, -17.096], [-9.828, 5.086, -16.578], [-4.197, 2.487, -15.8], [-1.329, 5.021, -15.883], [-7.358, 5.418, -15.725], [-16.183, 3.822, -15.973], [-18.271, 2.076, -15.826], [-15.872, 1.392, -15.648], [-13.111, 0.882, -15.328], [-10.077, 3.087, -15.198], [-13.718, 3.739, -14.344], [-18.481, 4.987, -14.406], [-4.378, 5.315, -14.322], [-7.23, 2.683, -14.318], [-1.498, 2.273, -14.462], [-10.288, 5.861, -13.925], [-4.335, 2.491, -13.337], [-1.437, 5.1, -13.43], [-18.861, 2.17, -13.375], [-7.333, 5.496, -13.23], [-15.962, 4.906, -12.448], [-10.086, 2.989, -12.603], [-16.298, 2.089, -12.096], [-12.029, 4.366, -11.984], [-10.012, 1.534, -10.235], [-2.03, 1.575, -10.207], [-6.005, 1.59, -10.164], [-14.051, 1.488, -10.094], [-18.023, 1.304, -9.884], [-12.003, 5.762, -9.986], [-7.968, 0.367, -9.672], [-4.026, 0.408, -9.58], [-0.17, 0.3, -9.579], [-15.928, -0.065, -9.804], [-2.033, 2.79, -8.054], [-10.047, 2.825, -8.051], [-6.029, 2.818, -8.042], [-13.956, 2.785, -8.011], [-18.015, 2.826, -7.963], [-8.039, 4.259, -8.057], [-12.018, 4.28, -8.045], [-4.015, 4.256, -8.031], [-0.012, 4.198, -8.01], [-15.987, 4.145, -7.956], [-14.025, 1.417, -6.011], [-10.018, 1.417, -6.011], [-6.011, 1.417, -6.011], [-2.004, 1.417, -6.011], [-18.033, 1.417, -6.011], [-12.022, 0.0, -6.011], [-8.014, 0.0, -6.011], [-4.007, 0.0, -6.011], [0.0, 0.0, -6.011], [-16.029, 0.0, -6.011], [-12.022, 4.25, -4.007], [-8.014, 4.25, -4.007], [-4.007, 4.25, -4.007], [0.0, 4.25, -4.007], [-16.029, 4.25, -4.007], [-10.018, 2.834, -4.007], [-6.011, 2.834, -4.007], [-2.004, 2.834, -4.007], [-18.033, 2.834, -4.007], [-14.025, 2.834, -4.007], [-10.018, 1.417, -2.004], [-6.011, 1.417, -2.004], [-2.004, 1.417, -2.004], [-18.033, 1.417, -2.004], [-14.025, 1.417, -2.004], [-8.014, 0.0, -2.004], [-4.007, 0.0, -2.004], [0.0, 0.0, -2.004], [-16.029, 0.0, -2.004], [-12.022, 0.0, -2.004], [-8.014, 4.25, 0.0], [-4.007, 4.25, 0.0], [0.0, 4.25, 0.0], [-16.029, 4.25, 0.0], [-12.022, 4.25, 0.0], [-6.011, 2.834, 0.0], [-2.004, 2.834, 0.0], [-18.033, 2.834, 0.0], [-14.025, 2.834, 0.0], [-10.018, 2.834, 0.0], [-6.011, 1.417, 2.004], [-2.004, 1.417, 2.004], [-18.033, 1.417, 2.004], [-14.025, 1.417, 2.004], [-10.018, 1.417, 2.004], [-4.007, 0.0, 2.004], [0.0, 0.0, 2.004], [-16.029, 0.0, 2.004], [-12.022, 0.0, 2.004], [-8.014, 0.0, 2.004], [-4.007, 4.25, 4.007], [0.0, 4.25, 4.007], [-16.029, 4.25, 4.007], [-12.022, 4.25, 4.007], [-8.014, 4.25, 4.007], [-2.004, 2.834, 4.007], [-18.033, 2.834, 4.007], [-14.025, 2.834, 4.007], [-10.018, 2.834, 4.007], [-6.011, 2.834, 4.007], [-2.004, 1.417, 6.011], [-18.033, 1.417, 6.011], [-14.025, 1.417, 6.011], [-10.018, 1.417, 6.011], [-6.011, 1.417, 6.011], [0.0, 0.0, 6.011], [-16.029, 0.0, 6.011], [-12.022, 0.0, 6.011], [-8.014, 0.0, 6.011], [-4.007, 0.0, 6.011], [-7.99, 4.268, 8.061], [-11.974, 4.265, 8.012], [-5.926, 2.916, 7.822], [-20.062, 4.176, 7.985], [-2.168, 2.89, 7.967], [-16.044, 4.305, 8.069], [-4.053, 4.408, 8.138], [-14.005, 2.919, 7.958], [-18.016, 2.837, 7.996], [-9.952, 2.788, 8.031], [-12.063, 5.857, 9.848], [-19.935, 5.601, 9.882], [-15.997, 5.822, 9.982], [-1.947, 1.36, 9.906], [-9.89, 1.282, 9.995], [-14.026, 1.638, 10.047], [-18.069, 1.536, 10.1], [-5.871, 1.782, 10.097], [-6.361, 4.669, 10.568], [-3.841, 1.354, 11.46], [-12.165, 4.475, 11.97], [-10.365, 3.022, 11.435], [-3.892, 4.084, 12.337], [-15.68, 5.143, 12.336], [-0.295, 2.134, 12.177], [-8.408, 3.814, 12.708], [-19.824, 4.938, 12.463], [-14.107, 2.465, 13.0], [-17.221, 1.42, 13.136], [-4.955, 0.344, 13.468], [-7.406, 0.35, 13.675], [-3.058, 2.014, 13.731], [-10.588, 4.934, 14.505], [-9.047, 2.099, 14.469], [-5.974, 3.006, 14.508], [-2.27, 4.998, 14.696], [-17.581, 4.232, 14.523], [-11.631, 2.038, 14.824], [-18.093, 1.444, 15.509], [-0.681, 2.17, 15.367], [-5.336, 0.246, 15.96], [-14.548, 4.325, 15.535], [-3.262, 2.172, 16.09], [-8.027, 0.66, 16.106], [-19.852, 5.442, 15.982], [-8.238, 3.7, 16.24], [-16.089, 0.334, 16.732], [-4.632, 3.853, 17.259], [-19.036, 3.296, 16.943], [-13.024, 2.772, 16.746], [-6.598, 2.188, 17.401], [-1.532, 0.903, 17.294], [-9.909, 5.119, 17.266], [-10.185, 2.267, 18.053], [-7.141, 4.904, 18.756], [-15.924, 3.077, 18.108], [-13.058, -0.094, 18.038], [-1.612, 3.699, 18.386], [-18.632, 0.525, 18.386], [-4.208, 1.047, 18.757], [-6.905, 2.045, 19.91], [-4.574, 3.863, 19.853], [-13.07, 2.696, 19.213], [-10.189, 5.102, 19.597], [-18.772, 3.334, 19.492], [-15.782, 0.307, 19.297], [-1.325, 1.0, 19.72], [-8.714, 3.498, 20.79], [-5.674, 0.164, 21.365], [-14.355, 4.413, 20.616], [-11.764, 1.02, 20.632], [0.116, 5.018, 20.889], [-17.262, 1.806, 20.757], [-2.97, 2.353, 21.088], [-11.64, 3.787, 21.788], [-8.921, 0.795, 22.069], [-17.163, 4.648, 22.024], [-14.48, 1.6, 21.942], [-2.599, -0.557, 21.946], [-0.061, 2.19, 22.209], [-5.778, 2.958, 22.568]]}, "structure_relaxed_in_r2scan": {"lattice_angstrom": [[0.0, 5.667, 0.0], [-20.036, 0.0, 0.0], [5.522, 0.986, 40.48]], "species": ["Cu", "Cu", "Cu", "Cu", "Cu", "Cu", "Cu", "Cu", "Cu", "Cu", "Cu", "Cu", "Cu", "Zn", "Se", "Cu", "La", "La", "La", "La", "La", "La", "Se", "Se", "Se", "Se", "Se", "Zn", "La", "Se", "Se", "Se", "Se", "Se", "Se", "Zn", "Zn", "Zn", "Zn", "Zn", "Zn", "Zn", "Zn", "Zn", "Zn", "Se", "Se", "Se", "Se", "Se", "Se", "Se", "Se", "Se", "Se", "Zn", "Zn", "Zn", "Zn", "Zn", "Se", "Se", "Se", "Se", "Se", "Zn", "Zn", "Zn", "Zn", "Zn", "Se", "Se", "Se", "Se", "Se", "Zn", "Zn", "Zn", "Zn", "Zn", "Se", "Se", "Se", "Se", "Se", "Zn", "Zn", "Zn", "Zn", "Zn", "Se", "Se", "Se", "Se", "Se", "Zn", "Zn", "Zn", "Zn", "Zn", "Se", "Se", "Se", "Se", "Se", "Zn", "Zn", "Zn", "Zn", "Zn", "Se", "Se", "Se", "Se", "Se", "Zn", "Zn", "Zn", "Zn", "Zn", "Se", "Se", "Zn", "Se", "Zn", "Se", "Se", "Zn", "Zn", "Zn", "Zn", "Zn", "Zn", "Se", "Se", "Se", "Se", "Se", "La", "Zn", "Se", "Zn", "Se", "Se", "La", "Se", "Se", "La", "Zn", "Cu", "Zn", "Zn", "La", "Cu", "La", "La", "La", "Se", "Cu", "Cu", "Zn", "Se", "Cu", "Zn", "Cu", "Cu", "Cu", "Cu", "Cu", "Cu", "Cu", "Cu", "Cu", "La", "La", "La", "La", "La", "La", "La", "Cu", "Cu", "Cu", "Cu", "Cu", "Cu", "Cu", "Cu", "Cu", "Cu", "Cu", "Cu", "Cu", "Cu", "La", "La", "La", "La", "La", "La", "La"], "cartesian_positions_angstrom": [[-14.196, 2.822, -17.212], [-17.411, 5.602, -17.135], [-2.811, 0.822, -17.064], [-12.128, 4.482, -16.667], [-8.641, 1.447, -16.737], [-5.516, 4.05, -16.924], [0.271, 3.579, -17.114], [-9.833, 4.979, -16.599], [-4.195, 2.396, -15.798], [-1.338, 4.985, -15.885], [-7.292, 5.334, -15.772], [-16.259, 3.752, -15.932], [-18.28, 2.108, -15.786], [-15.882, 1.325, -15.738], [-13.099, 0.841, -15.397], [-10.107, 3.019, -15.202], [-13.688, 3.68, -14.407], [-18.518, 4.993, -14.35], [-4.4, 5.285, -14.254], [-7.254, 2.623, -14.318], [-1.502, 2.265, -14.5], [-10.292, 5.778, -13.935], [-4.335, 2.454, -13.315], [-1.442, 5.089, -13.392], [-18.88, 2.159, -13.325], [-7.316, 5.442, -13.18], [-16.045, 4.823, -12.334], [-10.047, 2.926, -12.585], [-16.198, 2.009, -12.299], [-12.038, 4.281, -11.981], [-10.019, 1.492, -10.22], [-2.021, 1.566, -10.178], [-5.996, 1.575, -10.138], [-14.056, 1.458, -10.086], [-17.998, 1.365, -9.934], [-12.03, 5.708, -10.025], [-7.967, 0.334, -9.706], [-4.011, 0.416, -9.536], [-0.108, 0.331, -9.588], [-15.964, -0.056, -9.816], [-2.015, 2.796, -8.066], [-10.057, 2.805, -8.088], [-6.04, 2.817, -8.052], [-13.962, 2.774, -8.044], [-18.004, 2.82, -7.997], [-8.041, 4.251, -8.045], [-12.018, 4.267, -8.03], [-4.012, 4.243, -8.006], [-0.001, 4.213, -8.004], [-15.987, 4.162, -7.948], [-14.025, 1.417, -6.011], [-10.018, 1.417, -6.011], [-6.011, 1.417, -6.011], [-2.004, 1.417, -6.011], [-18.033, 1.417, -6.011], [-12.022, 0.0, -6.011], [-8.014, 0.0, -6.011], [-4.007, 0.0, -6.011], [0.0, 0.0, -6.011], [-16.029, 0.0, -6.011], [-12.022, 4.25, -4.007], [-8.014, 4.25, -4.007], [-4.007, 4.25, -4.007], [0.0, 4.25, -4.007], [-16.029, 4.25, -4.007], [-10.018, 2.834, -4.007], [-6.011, 2.834, -4.007], [-2.004, 2.834, -4.007], [-18.033, 2.834, -4.007], [-14.025, 2.834, -4.007], [-10.018, 1.417, -2.004], [-6.011, 1.417, -2.004], [-2.004, 1.417, -2.004], [-18.033, 1.417, -2.004], [-14.025, 1.417, -2.004], [-8.014, 0.0, -2.004], [-4.007, 0.0, -2.004], [0.0, 0.0, -2.004], [-16.029, 0.0, -2.004], [-12.022, 0.0, -2.004], [-8.014, 4.25, 0.0], [-4.007, 4.25, 0.0], [0.0, 4.25, 0.0], [-16.029, 4.25, 0.0], [-12.022, 4.25, 0.0], [-6.011, 2.834, 0.0], [-2.004, 2.834, 0.0], [-18.033, 2.834, 0.0], [-14.025, 2.834, 0.0], [-10.018, 2.834, 0.0], [-6.011, 1.417, 2.004], [-2.004, 1.417, 2.004], [-18.033, 1.417, 2.004], [-14.025, 1.417, 2.004], [-10.018, 1.417, 2.004], [-4.007, 0.0, 2.004], [0.0, 0.0, 2.004], [-16.029, 0.0, 2.004], [-12.022, 0.0, 2.004], [-8.014, 0.0, 2.004], [-4.007, 4.25, 4.007], [0.0, 4.25, 4.007], [-16.029, 4.25, 4.007], [-12.022, 4.25, 4.007], [-8.014, 4.25, 4.007], [-2.004, 2.834, 4.007], [-18.033, 2.834, 4.007], [-14.025, 2.834, 4.007], [-10.018, 2.834, 4.007], [-6.011, 2.834, 4.007], [-2.004, 1.417, 6.011], [-18.033, 1.417, 6.011], [-14.025, 1.417, 6.011], [-10.018, 1.417, 6.011], [-6.011, 1.417, 6.011], [0.0, 0.0, 6.011], [-16.029, 0.0, 6.011], [-12.022, 0.0, 6.011], [-8.014, 0.0, 6.011], [-4.007, 0.0, 6.011], [-7.984, 4.323, 8.055], [-11.977, 4.278, 7.995], [-5.972, 2.908, 7.833], [-20.086, 4.156, 7.941], [-2.156, 2.825, 8.059], [-16.053, 4.298, 8.065], [-4.044, 4.376, 8.109], [-14.016, 2.929, 7.976], [-18.029, 2.818, 8.034], [-9.929, 2.831, 8.032], [-12.049, 5.915, 9.827], [-20.066, 5.578, 9.829], [-15.997, 5.787, 10.044], [-1.953, 1.461, 10.075], [-9.88, 1.333, 9.97], [-14.04, 1.627, 10.02], [-18.094, 1.421, 10.031], [-6.065, 1.84, 10.077], [-6.134, 4.713, 10.547], [-4.027, 1.495, 11.497], [-12.085, 4.546, 11.943], [-10.294, 3.091, 11.418], [-3.868, 3.971, 12.41], [-15.635, 5.13, 12.382], [0.031, 1.868, 12.353], [-8.308, 3.849, 12.7], [-20.02, 4.686, 12.371], [-14.032, 2.555, 12.992], [-16.797, 1.413, 13.626], [-4.901, 0.291, 13.447], [-7.362, 0.345, 13.602], [-2.946, 1.884, 13.73], [-10.498, 4.98, 14.478], [-8.969, 2.099, 14.384], [-5.914, 2.887, 14.466], [-2.289, 4.831, 14.805], [-17.636, 4.186, 14.483], [-11.526, 2.085, 14.868], [-18.194, 1.398, 15.582], [-0.681, 2.058, 15.402], [-5.313, 0.13, 15.959], [-14.51, 4.351, 15.575], [-3.228, 2.07, 16.116], [-7.957, 0.66, 16.069], [-19.866, 5.359, 16.057], [-8.111, 3.758, 16.226], [-16.149, 0.324, 16.713], [-4.595, 3.776, 17.286], [-19.091, 3.212, 16.998], [-12.942, 2.802, 16.784], [-6.585, 2.168, 17.474], [-1.456, 0.928, 17.399], [-9.86, 5.133, 17.309], [-10.148, 2.273, 18.043], [-7.18, 4.906, 18.813], [-15.865, 3.07, 18.043], [-13.022, -0.103, 18.075], [-1.608, 3.743, 18.432], [-18.568, 0.43, 18.513], [-4.17, 1.021, 18.856], [-6.883, 2.015, 19.992], [-4.53, 3.854, 19.899], [-13.03, 2.708, 19.273], [-10.248, 5.059, 19.653], [-18.725, 3.274, 19.516], [-15.75, 0.295, 19.314], [-1.282, 1.0, 19.817], [-8.708, 3.472, 20.834], [-5.663, 0.169, 21.447], [-14.367, 4.386, 20.715], [-11.773, 1.005, 20.722], [0.106, 4.901, 20.978], [-17.201, 1.813, 20.827], [-2.92, 2.353, 21.195], [-11.681, 3.773, 21.955], [-8.961, 0.774, 22.154], [-17.133, 4.649, 22.144], [-14.512, 1.569, 22.028], [-2.564, -0.554, 22.054], [0.037, 2.126, 22.279], [-5.756, 2.991, 22.696]]}}], "notes_on_the_results": {"notes": ["in cells 1, 2, 3 and 4 the two interfaces together are rich in the semiconductor's anions, as the search could choose among a face's endings and add atoms; a real contact with fewer to draw on could have another barrier", "the chemical potentials given are in the middle of the range that the two crystals allow; the search could add or remove atoms at those, as if from a reservoir, and the interface energy includes what that gained; had the two crystals been their only source, with pure elements left over, the same cells would give about −0.7 J/m², or less if those elements reacted in turn", "at electron barriers under 0.22 eV the Fermi level is inside r²SCAN's own conduction band, whose electrons may hold the barrier up", "in all of its cells the two crystals have mixed, so the interface isn't abrupt: the barrier there is that of the mixed layer found, and not of the contact's own crystal and face, and the interface energy includes the heat of that reaction, as far as this thin cell and short search let it go", "the calculated gap is 0.2 to 0.4 eV narrower than the measured one"]}, "run_times": ["structure search with the learned potential PET-MAD, 5 runs (120 to 201 atoms): 467 to 896 s each on 16 vCPUs (AMD EPYC, Intel Xeon).", "r²SCAN relaxation in our DFT code, 2 runs (120 to 168 atoms): 157 to 531 s each on 16 vCPUs (AMD EPYC).", "r²SCAN single point in our DFT code (168 atoms): 398 s on 60 vCPUs (AMD EPYC).", "r²SCAN single point in our DFT code (120 atoms): 162 s on 16 vCPUs (AMD EPYC).", "r²SCAN relaxation in our DFT code, 2 runs (173 to 201 atoms): 174 to 457 s each on 60 vCPUs (AMD EPYC).", "r²SCAN single point in our DFT code, 2 runs (173 to 201 atoms): 440 to 464 s each on 60 vCPUs (AMD EPYC)."]}